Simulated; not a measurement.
{"formula": "BaZnSbF7", "space_group": "P2_1/c", "property": "Bader charges", "method": {"name": "r²SCAN, with Bader's analysis of the density", "program": "our DFT code", "known_error": "In our tests on over 100 crystals, our DFT code's and VASP's mean charges of an element differed by 0.01 e in the median, and by about 0.3 e at most, in perchlorates, where our DFT code's match a calculation with all the electrons."}, "notes": ["A Bader charge is not an oxidation state: in a salt it's usually smaller, and in an alloy it also counts how the atoms share the space.", "Our own script averages the atoms' charges, and gives any maximum of the density on a bond between two like atoms of a non-metal or metalloid to those atoms.", "The values leave out spin–orbit coupling.", "The remaining notes are on the crystal's structure and ground state.", "The gap of a halide in r²SCAN is typically 25 to 35% too narrow, by our tests."], "structure": {"cell": {"a": 5.326, "b": 11.176, "c": 9.879, "beta": 94.02}, "sites": [["Ba", "4e", 0.2411, 0.1583, 0.0359], ["Zn", "4e", 0.2, 0.6497, 0.7851], ["Sb", "4e", 0.2789, 0.5773, 0.1411], ["F", "4e", 0.0024, 0.6968, 0.2215], ["F", "4e", 0.1379, 0.1218, 0.6345], ["F", "4e", 0.1425, 0.5668, 0.6156], ["F", "4e", 0.3146, 0.7279, 0.9545], ["F", "4e", 0.3568, 0.0077, 0.3647], ["F", "4e", 0.3445, 0.5307, 0.3369], ["F", "4e", 0.4834, 0.7265, 0.2096]], "relaxed_in": "r²SCAN", "starting_structure": "a calculated one from the Alexandria database"}, "values": {"mean_charges_e": {"Ba": 1.77, "Zn": 1.5, "Sb": 2.26, "F": -0.79}, "mean_basin_volumes_Å3": {"Ba": 24.6, "Zn": 8.9, "Sb": 15.9, "F": 13.9}}, "ground_state": {"method": "r²SCAN", "program": "our DFT code", "energy_above_hull_meV_per_atom": 54, "magnetic_order": "none"}, "run_times": {"this_property": ["Our DFT code, r²SCAN single point with Bader charges (40 atoms, 72 k-points): 58 s on 16 vCPUs (Intel Xeon)."]}}